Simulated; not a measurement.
{"formula": "SrCu(SeO3)2", "space_group": "C2/c", "property": "a calculation that gave no result", "of": {"calculation": "magnetocrystalline anisotropy", "settings": {"functional": "r2SCAN", "self-consistent": false}}, "method": {"name": "magnetocrystalline anisotropy, for the crystal as relaxed in r²SCAN", "program": "dft"}, "notes": ["The remaining notes are on the crystal's structure and ground state.", "r²SCAN can choose the wrong magnetic order, or give one to a crystal that really has none."], "caution": "The crystal's structure or ground state is in some doubt; see the notes after the results.", "structure": {"cell": {"a": 8.009, "b": 5.135, "c": 14.913, "beta": 90.35}, "sites": [["Sr", "4e", 0, 0.0544, 0.25], ["Cu", "4a", 0, 0, 0], ["Se", "8f", 0.1461, 0.4969, 0.4071], ["O", "8f", 0.0249, 0.293, 0.0823], ["O", "8f", 0.0495, 0.2058, 0.8957], ["O", "8f", 0.1973, 0.4382, 0.3007]], "relaxed_in": "r²SCAN", "starting_structure": "a measured one from the Crystallography Open Database"}, "ground_state": {"method": "r²SCAN", "program": "dft", "energy_above_hull_meV_per_atom": 0, "magnetic_order": "antiferromagnetic"}, "notes_on_the_results": {"notes": ["The anisotropy is not settled, since the spins' response to spin–orbit coupling comes out unstable. An unstable response may be the method's fault, or the calculated collinear order may be no minimum.", "The remaining notes are on the crystal's structure and ground state.", "Without a U, the gap in r²SCAN of a compound with moments on an open d shell can be several times too narrow."]}, "run_times": {"this_calculation": ["r²SCAN single point with force-theorem magnetic anisotropy, stopped by an error, 3 runs (40 atoms, 20 k-points, spin-polarised): 81 s to 5.3 min each on 16 vCPUs, summing to 9.0 min."]}}